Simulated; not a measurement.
{"formula": "Pd2CuAg", "space_group": "P4/mmm", "property": "plasma frequency and Fermi velocity", "method": {"name": "r²SCAN", "program": "The DFT code and BoltzTraP2 26.3.1", "known_error": "In our tests on 28 metals, its plasma frequencies missed the measured ones by 13% in the median and were mostly too high, most of all in the magnets Fe and FeSn, at 1.7 and 2.6 times the measured."}, "notes": ["BoltzTraP2 interpolated the bands from 315 irreducible k-points. The sums over the Fermi surface are at 300 K, without spin–orbit coupling. The plasma frequency is Drude's, unscreened. All electrons are taken to have one mean free path λ, which isn't calculated. Correlations that make electrons heavier are left out."], "values": {"plasma_frequency_eV": 6.5, "rms_fermi_velocity_1e5_m_per_s": 7.34, "resistivity_times_mean_free_path_1e-16_ohm_m2": 9.45, "lowest_plasma_frequency_eV": 5.98, "highest_plasma_frequency_eV": 6.74, "resistivity_times_mean_free_path_along_best_axis_1e-16_ohm_m2": 8.27, "resistivity_times_mean_free_path_along_worst_axis_1e-16_ohm_m2": 13.2}, "structure": {"cell": {"a": 2.825, "c": 7.335}, "sites": [["Pd", "2g", 0, 0, 0.2253], ["Cu", "1c", 0.5, 0.5, 0], ["Ag", "1d", 0.5, 0.5, 0.5]], "relaxed_in": "r²SCAN", "starting_structure": "a calculated one, made by putting other elements into a structure from the Materials Project or the Crystallography Open Database and relaxing it with the learned potential PET-OMat"}, "ground_state": {"method": "r²SCAN", "program": "dft", "energy_above_hull_meV_per_atom": 15, "magnetic_order": "none"}, "notes_on_the_results": {"notes": ["The plasma frequency is 6.74 eV in the ab plane and 5.98 along c, with a root mean square of 6.50. On their own k-mesh, these sums have 0.44 states per eV and atom at the Fermi level.", "The resistivity times λ is 8.27 × 10⁻¹⁶ Ω m² in the ab plane and 13.2 along c, with a harmonic mean of 9.45."]}, "run_times": {"this_property": ["r²SCAN single point with band energies, 3 runs (4 atoms, 726 k-points): from 9 s (bands at 135 k-points) to 15 s (bands at 320 k-points) on 4 vCPUs (AMD EPYC), summing to 36 s.", "BoltzTraP2, band interpolation and Boltzmann transport, 2 runs (4 atoms, 7 bands): 18 s (315 irreducible k-points) and 19 s (135 irreducible k-points) on 4 vCPUs (AMD EPYC).", "Together these used 4.9 vCPU-minutes."]}}